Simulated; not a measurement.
{"material": "amorphous Ta₅₃Nb₄₇ oxide", "family": "optical oxide films and glasses", "design": {"base": "Ta", "second": "Nb", "second_percent": 47, "third": null, "third_percent": 0, "fourth": null, "fourth_percent": 0}, "nominal_atomic_percent": {"Nb": 13.43, "O": 71.43, "Ta": 15.14}, "method": "One cell of this glass, which learned potentials quenched from the melt and DFT then relaxed. One cell's values scatter about the glass's. Springs kept the hot anions from pairing. So fast a quench leaves more disorder than a real glass has, and the composition may really crystallise or unmix. VASP then calculated the cells in r²SCAN+rVV10 at one k-point, without spin. A cell counts as relaxed if no force is over 0.15 eV/Å. A learned potential proposes how the ions follow a strain or a field, and directions in which it slides are pinned. That can leave one cell's modulus a fifth too high. The moduli are Voigt's averages, an upper bound. Neighbours are counted within 1.32 times the cation's usual distance to its three nearest anions, and their means are over the cations. The mean bond length averages each kind of bond's median. The formation energy is from the elements' crystals and molecules, whose runs had their own cutoff and k-meshes, with no correction. The electrons' responses are plain r²SCAN's. The spectrum is of independent electrons on a finer mesh, with the empty bands raised by HSE06's shift. Tauc's line is fitted where α is 30,000 to 200,000 per cm, and no gap is given where it ends well below the cells' lowest transitions. The index is at 633 nm, from ε∞ in a finite field, with that spectrum's dispersion.", "check_against_measurements": {"summary": "Against measurements on dense films and bulk glasses of oxides and oxynitrides, this method's mean error, and its root-mean-square error in a change, were: density 1% low and 5% (45 cases); Young's modulus 18% low and 21% (29 cases); index 1% high and 3% (34 cases); dielectric constant κ 3% low and 37% (76 cases); Tauc gap 13% low and 23% (31 cases, and 1 with no value). Over amorphous materials of all sorts, they were 1% high and 2% for 50 bond lengths, and 1% high and 13% for 53 coordination numbers. No formation energy or thermal conductivity was compared.", "properties": {"density": {"bar": "met", "least_change_taken_as_resolved": "12%"}, "Young's modulus": {"bar": "missed, with an error in a change of 21% (23% among films), against a bar of 11% and 64% for predicting no change", "least_change_taken_as_resolved": "26%"}, "refractive index": {"bar": "missed, with an error in a change of 4.1% among films, against a bar of 3.5% and 19% for predicting no change", "least_change_taken_as_resolved": "7%"}, "dielectric constant κ": {"bar": "missed, with an error in a change of 37% (45% among films), against a bar of 15% and 90% for predicting no change", "least_change_taken_as_resolved": "57%"}, "Tauc gap": {"bar": "missed, with an error in a change of 23%, against a bar of 9% and 39% for predicting no change", "least_change_taken_as_resolved": "26%"}, "mean bond length": {"bar": "missed, with an error in a change of 2.7% among films, against a bar of 2% and 22% for predicting no change", "least_change_taken_as_resolved": "4%"}, "mean coordination number": {"bar": "missed, with an error in a change of 13% (15% among films), against a bar of 10% and 69% for predicting no change", "least_change_taken_as_resolved": "17%"}}}, "atoms_in_the_cell": {"Nb": 13, "O": 70, "Ta": 15}, "density_g_per_cm3": 5.348, "youngs_modulus_gpa": 67.593, "mean_coordination": 5.714, "mean_bond_length_angstrom": 1.959, "formation_energy_ev_per_atom": -2.925, "static_dielectric_constant": 17.586, "refractive_index": 2.032, "tauc_gap_ev": 4.369, "bulk_modulus_gpa": 55.918, "shear_modulus_gpa": 26.027, "electronic_dielectric_constant": 3.941, "hse06_gap_between_levels_at_gamma_ev": 4.249, "failures": [], "structure_from_the_learned_potential": {"cubic_cell_side_angstrom": 11.68, "positions_angstrom": {"Nb": [[11.146, 8.304, 10.306], [0.155, 10.804, 8.568], [8.932, 2.103, 11.457], [0.535, 8.082, 2.108], [9.459, 4.828, 4.842], [1.295, 9.099, 5.579], [10.623, 10.791, 0.68], [4.322, 3.167, 3.538], [2.561, 11.61, 3.197], [4.739, 2.196, 0.059], [5.864, 4.535, 5.747], [10.948, 0.327, 4.022], [2.483, 7.251, 10.457]], "O": [[10.092, 3.616, 6.145], [3.606, 10.851, 10.346], [1.974, 4.26, 7.358], [1.465, 9.061, 10.086], [0.912, 11.111, 0.174], [5.24, 2.925, 1.958], [6.247, 3.75, 7.604], [5.403, 0.459, 0.313], [10.814, 10.336, 10.219], [1.611, 6.086, 2.329], [0.051, 9.905, 2.178], [10.765, 6.853, 2.146], [2.551, 8.055, 6.468], [1.946, 5.929, 5.389], [6.042, 8.417, 8.269], [3.19, 10.727, 1.639], [11.331, 10.468, 4.743], [7.102, 6.158, 9.489], [2.521, 10.479, 4.612], [5.257, 2.763, 5.174], [0.566, 6.822, 10.811], [7.629, 4.281, 5.136], [2.291, 3.317, 4.9], [3.78, 1.234, 3.549], [1.086, 10.378, 6.97], [11.679, 5.978, 7.794], [9.688, 6.453, 5.532], [10.346, 0.921, 11.462], [10.673, 8.765, 0.388], [7.73, 1.276, 0.837], [6.184, 10.004, 10.378], [1.371, 3.96, 10.574], [8.24, 3.464, 9.985], [1.918, 8.352, 0.797], [9.094, 5.831, 11.675], [4.162, 10.487, 8.024], [9.813, 7.195, 9.557], [9.44, 3.385, 0.945], [8.375, 1.98, 7.654], [9.503, 1.025, 5.175], [0.139, 2.764, 7.92], [3.895, 8.531, 11.026], [10.587, 0.29, 7.87], [8.651, 8.263, 7.299], [4.323, 5.505, 6.83], [7.721, 0.837, 10.008], [8.629, 10.501, 0.326], [1.569, 0.195, 9.066], [1.272, 8.252, 3.775], [3.032, 2.925, 0.534], [2.667, 3.946, 2.635], [5.857, 2.968, 10.514], [8.989, 4.994, 2.976], [2.139, 5.869, 9.056], [8.915, 5.755, 7.848], [10.101, 0.09, 2.346], [0.954, 0.865, 3.148], [3.585, 7.649, 8.78], [6.599, 6.374, 6.226], [11.382, 4.565, 4.021], [0.213, 1.534, 5.66], [11.21, 8.807, 8.341], [2.905, 1.444, 7.159], [11.467, 8.094, 5.988], [3.628, 1.701, 10.184], [10.564, 4.497, 9.671], [4.859, 4.946, 4.144], [0.107, 4.396, 1.15], [5.439, 1.183, 8.418], [3.029, 5.858, 11.651]], "Ta": [[10.074, 5.191, 1.468], [8.815, 5.358, 9.809], [3.547, 0.521, 8.767], [7.281, 7.077, 7.76], [1.607, 2.561, 6.486], [6.794, 2.415, 8.745], [2.438, 10.104, 11.657], [0.599, 4.433, 8.937], [1.97, 4.477, 0.716], [7.102, 11.348, 11.32], [2.736, 6.237, 7.188], [1.492, 4.986, 3.879], [10.04, 1.827, 6.793], [4.707, 9.23, 9.309], [10.36, 7.28, 7.334]]}}, "structure_relaxed_by_dft": {"cubic_cell_side_angstrom": 11.611, "positions_angstrom": {"Nb": [[11.147, 8.268, 10.29], [0.146, 10.78, 8.532], [8.909, 2.135, 11.478], [0.655, 8.019, 2.03], [9.287, 4.817, 4.829], [1.244, 9.065, 5.536], [10.758, 10.843, 0.657], [4.228, 3.017, 3.482], [2.241, 11.447, 3.011], [4.693, 2.088, 0.065], [5.734, 4.475, 5.699], [10.765, 0.297, 4.047], [2.56, 7.184, 10.448]], "O": [[10.166, 3.58, 5.956], [3.61, 10.767, 10.195], [1.942, 4.197, 7.317], [1.477, 8.998, 10.021], [1.008, 11.221, 11.6], [5.237, 2.786, 1.97], [6.127, 3.749, 7.621], [5.431, 0.393, 0.251], [10.755, 10.266, 10.182], [1.626, 6.146, 2.255], [0.635, 10.057, 2.119], [10.739, 6.892, 2.11], [2.495, 8.009, 6.418], [1.797, 5.881, 5.369], [5.963, 8.311, 8.092], [3.263, 10.777, 1.529], [11.184, 10.342, 4.697], [7.061, 6.145, 9.506], [2.397, 10.399, 4.478], [5.097, 2.679, 5.159], [0.615, 6.786, 10.869], [7.533, 4.128, 5.156], [2.033, 3.311, 4.813], [3.412, 1.254, 3.396], [1.028, 10.341, 6.913], [0.038, 5.954, 7.77], [9.559, 6.421, 5.565], [10.374, 0.996, 11.405], [10.873, 8.825, 0.529], [7.742, 1.2, 0.87], [6.231, 9.954, 10.175], [1.398, 3.861, 10.505], [8.177, 3.487, 10.058], [2.113, 8.274, 0.751], [9.115, 5.782, 0.115], [4.137, 10.438, 7.877], [9.794, 7.155, 9.592], [9.408, 3.341, 1.123], [8.351, 2.135, 7.662], [9.34, 1.005, 5.186], [0.082, 2.721, 7.863], [3.978, 8.49, 10.915], [10.449, 0.285, 7.861], [8.589, 8.213, 7.354], [4.236, 5.493, 6.76], [7.772, 0.873, 9.946], [8.719, 10.432, 0.225], [1.562, 0.266, 8.929], [1.156, 8.158, 3.775], [2.974, 2.781, 0.622], [2.676, 4.027, 2.631], [5.8, 2.959, 10.503], [8.771, 5.119, 3.001], [2.115, 5.804, 9.054], [8.886, 5.695, 7.877], [10.039, 11.508, 2.315], [0.731, 0.971, 3.13], [3.527, 7.601, 8.712], [6.58, 6.249, 6.179], [11.16, 4.674, 3.748], [0.167, 1.376, 5.679], [11.174, 8.747, 8.346], [2.944, 1.474, 7.034], [11.35, 8.053, 5.977], [3.594, 1.672, 10.114], [10.509, 4.461, 9.662], [4.788, 4.869, 4.12], [0.164, 4.338, 1.191], [5.451, 1.167, 8.4], [3.123, 5.743, 11.559]], "Ta": [[10.065, 5.161, 1.635], [8.781, 5.362, 9.874], [3.562, 0.535, 8.637], [7.234, 6.967, 7.729], [1.533, 2.506, 6.428], [6.751, 2.462, 8.769], [2.483, 10.065, 11.56], [0.594, 4.38, 8.895], [1.993, 4.391, 0.688], [7.173, 11.246, 11.202], [2.645, 6.209, 7.172], [1.399, 5.001, 3.815], [9.965, 1.84, 6.769], [4.715, 9.191, 9.18], [10.284, 7.238, 7.331]]}}, "run_times": ["melt and quench on the learned potential PET-MAD-S 1.6, 6 runs (98 atoms): 6,275 to 8,030 s each on 4 vCPUs (AMD EPYC).", "r²SCAN+rVV10 relaxation in VASP, 6 runs (98 atoms): 383 to 1,455 s each on 16 vCPUs (AMD EPYC, Intel Xeon).", "r²SCAN response to a field in VASP, 4 runs (98 atoms): 1,919 to 2,686 s each on 16 vCPUs (AMD EPYC, Intel Xeon).", "r²SCAN+rVV10 force constants in VASP, 4 runs (98 atoms): 536 to 1,220 s each on 16 vCPUs (AMD EPYC, Intel Xeon).", "r²SCAN+rVV10 elastic constants in VASP, 6 runs (98 atoms): 798 to 1,574 s each on 16 vCPUs (AMD EPYC, Intel Xeon).", "HSE06 levels in VASP, 4 runs (98 atoms): 212 to 529 s each on 16 vCPUs (AMD EPYC, Intel Xeon).", "r²SCAN optical spectrum in VASP, 4 runs (98 atoms): 709 to 977 s each on 16 vCPUs (AMD EPYC).", "r²SCAN response to a field in VASP (again, by damped steps, as the Born charges had missed their sum rule) (98 atoms): 2,412 s on 16 vCPUs (Intel Xeon)."]}